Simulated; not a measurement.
{"series": "RuO(Me-amd)* → Ru(Me-amd)* + O* (Me-amd is N,N'-dimethylacetamidinate, C4H9N2), on the clean faces of conductors", "what_changes": "the face", "about": "These values are gathered from the members' own records, and the series may have further members that aren't given here. A pair of members is compared in the methods that have both. The methods disagree on it if two put it in opposite orders, each by more than any stated margin, and it's otherwise too close to tell if one is within that margin. Signs are counted likewise. A percentage is null where the mean size is within the margin. Agreement between methods doesn't show that they're right.", "quantities": [{"quantity": "the reaction's energy, in eV", "methods_and_checks": ["Plane-wave PAW DFT. rev-vdW-DF2 made the structures and vibrations, from starts that learned potentials proposed, and r²SCAN+rVV10, optB88-vdW and RPBE are single points on those structures. optB88-vdW is close kin to rev-vdW-DF2, so their agreement shows little, and RPBE has no dispersion, so it binds large fragments too weakly. A star marks what is adsorbed. Each fragment is alone in its cell on a clean face, where a film that grows is crowded and rough. Energies are electronic, with no zero-point energy unless they say so. Against 9 binding energies of H, O and small molecules on Ru, Rh and Ir, derived from measurements, the mean absolute error was 0.33 eV (29% of the mean size) in rev-vdW-DF2, 0.49 (43%) in r²SCAN+rVV10, 0.33 (29%) in optB88-vdW and 0.29 (25%) in RPBE. In rev-vdW-DF2, all of them were too strong. RPBE's error is mostly that of NH₃ and two alkanes, which it binds too weakly or not at all. In rev-vdW-DF2, 7 differences between them of over 0.2 eV (0.61 on average) were 25% off, and 100% had the right sign. So rev-vdW-DF2 missed our pass mark (0.2 eV and 25%, with differences under 50% off and 85% right in sign). Trends between faces are barely tested. No measured case had a halogen, a precursor or a large ligand, or was on Mo or a compound. In all 26 whole reactions that were checked against tabulated enthalpies (of metal halides, carbonyls and RuO₄), all four methods put the way from the gaseous precursor to the film too far uphill, by a mean 1.6 to 1.9 eV a molecule (47% to 57% of the mean size). Their spread doesn't show this error, and how it's shared among the steps is unknown."], "members": [{"member": "Ru(0001)", "rev-vdW-DF2": -0.16, "r²SCAN+rVV10": -0.24, "optB88-vdW": -0.22, "RPBE": -0.32}, {"member": "Ru(10-11)", "rev-vdW-DF2": 0.04, "r²SCAN+rVV10": 0.03, "optB88-vdW": 0.04, "RPBE": -0.04}, {"member": "Ru(10-15)", "rev-vdW-DF2": -0.2, "r²SCAN+rVV10": -0.28, "optB88-vdW": -0.25, "RPBE": -0.66}], "agreement": {"margin": 0.05, "all methods but RPBE": {"on_each_member's_sign": {"agree": 2, "disagree": 0, "too_close_to_tell": 1}, "on_each_pair's_order": {"agree": 2, "disagree": 0, "too_close_to_tell": 1}}, "all methods": {"on_each_member's_sign": {"agree": 2, "disagree": 0, "too_close_to_tell": 1}, "on_each_pair's_order": {"agree": 2, "disagree": 0, "too_close_to_tell": 1}}, "r²SCAN+rVV10 against rev-vdW-DF2": {"on_each_member's_sign": {"agree": 2, "disagree": 0, "too_close_to_tell": 1}, "on_each_pair's_order": {"agree": 2, "disagree": 0, "too_close_to_tell": 1}, "mean_difference": -0.0567, "mean_absolute_difference_as_percent_of_the_mean_size": 42.5, "mean_absolute_difference_in_changes_between_members_as_percent_of_their_mean_size": 29.2}, "optB88-vdW against rev-vdW-DF2": {"on_each_member's_sign": {"agree": 2, "disagree": 0, "too_close_to_tell": 1}, "on_each_pair's_order": {"agree": 2, "disagree": 0, "too_close_to_tell": 1}, "mean_difference": -0.0367, "mean_absolute_difference_as_percent_of_the_mean_size": 27.5, "mean_absolute_difference_in_changes_between_members_as_percent_of_their_mean_size": 25.0}, "RPBE against rev-vdW-DF2": {"on_each_member's_sign": {"agree": 2, "disagree": 0, "too_close_to_tell": 1}, "on_each_pair's_order": {"agree": 2, "disagree": 0, "too_close_to_tell": 1}, "mean_difference": -0.233, "mean_absolute_difference_as_percent_of_the_mean_size": 175.0, "mean_absolute_difference_in_changes_between_members_as_percent_of_their_mean_size": 158.3}}}, {"quantity": "the barrier, as the rise from the reactants to the highest of them, the top and the products, in eV", "methods_and_checks": ["Plane-wave PAW DFT. rev-vdW-DF2 made the structures and vibrations, from starts that learned potentials proposed, and r²SCAN+rVV10, optB88-vdW and RPBE are single points on those structures. optB88-vdW is close kin to rev-vdW-DF2, so their agreement shows little, and RPBE has no dispersion, so it binds large fragments too weakly. A star marks what is adsorbed. Each fragment is alone in its cell on a clean face, where a film that grows is crowded and rough. Energies are electronic, with no zero-point energy unless they say so. Against 15 barriers of small molecules on Ru, Rh, Ir and NiAl, derived from measurements (three are those of functionals that match molecular beams, one of them RPBE), the mean absolute error was 0.41 eV (46% of the mean size) in rev-vdW-DF2, 0.50 (55%) in r²SCAN+rVV10, 0.35 (39%) in optB88-vdW and 0.16 (18%) in RPBE. On average rev-vdW-DF2 put the 7 from the gas 0.56 eV (77%) too low, the 5 splittings on the surface 0.29 eV (31%) too low and the 3 recombinations 0.28 eV (22%) too high. In rev-vdW-DF2, 29 differences between them of over 0.2 eV (0.87 on average) were 58% off, and 86% had the right sign. So rev-vdW-DF2 missed our pass mark (0.2 eV and 25%, with differences under 50% off and 85% right in sign). RPBE met it. Trends between faces are barely tested. No measured case had a halogen, a precursor or a large ligand, or was on Mo or a silicide. In all 26 whole reactions that were checked against tabulated enthalpies (of metal halides, carbonyls and RuO₄), all four methods put the way from the gaseous precursor to the film too far uphill, by a mean 1.6 to 1.9 eV a molecule (47% to 57% of the mean size). Their spread doesn't show this error, and how it's shared among the steps is unknown."], "members": [{"member": "Ru(0001)", "rev-vdW-DF2": 0.54, "r²SCAN+rVV10": 0.54, "optB88-vdW": 0.55, "RPBE": 0.58}, {"member": "Ru(10-11)", "rev-vdW-DF2": 0.33, "r²SCAN+rVV10": 0.35, "optB88-vdW": 0.33, "RPBE": 0.31}, {"member": "Ru(10-15)", "rev-vdW-DF2": 0.59, "r²SCAN+rVV10": 0.56, "optB88-vdW": 0.61, "RPBE": 0.56}], "agreement": {"margin": 0.05, "all methods but RPBE": {"on_each_member's_sign": {"agree": 3, "disagree": 0}, "on_each_pair's_order": {"agree": 2, "disagree": 0, "too_close_to_tell": 1}}, "all methods": {"on_each_member's_sign": {"agree": 3, "disagree": 0}, "on_each_pair's_order": {"agree": 2, "disagree": 0, "too_close_to_tell": 1}}, "r²SCAN+rVV10 against rev-vdW-DF2": {"on_each_member's_sign": {"agree": 3, "disagree": 0}, "on_each_pair's_order": {"agree": 2, "disagree": 0, "too_close_to_tell": 1}, "mean_difference": -0.00333, "mean_absolute_difference_as_percent_of_the_mean_size": 3.4, "mean_absolute_difference_in_changes_between_members_as_percent_of_their_mean_size": 19.2}, "optB88-vdW against rev-vdW-DF2": {"on_each_member's_sign": {"agree": 3, "disagree": 0}, "on_each_pair's_order": {"agree": 2, "disagree": 0, "too_close_to_tell": 1}, "mean_difference": 0.01, "mean_absolute_difference_as_percent_of_the_mean_size": 2.1, "mean_absolute_difference_in_changes_between_members_as_percent_of_their_mean_size": 7.7}, "RPBE against rev-vdW-DF2": {"on_each_member's_sign": {"agree": 3, "disagree": 0}, "on_each_pair's_order": {"agree": 2, "disagree": 0, "too_close_to_tell": 1}, "mean_difference": -0.00333, "mean_absolute_difference_as_percent_of_the_mean_size": 6.2, "mean_absolute_difference_in_changes_between_members_as_percent_of_their_mean_size": 26.9}}}]}